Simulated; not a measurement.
{"formula": "FeCoPd3", "space_group": "P2_1/m", "property": "electric field gradients and quadrupole couplings", "method": {"name": "r²SCAN", "program": "our DFT code", "known_error": "In our tests on 74 crystals, none a known magnet or with a U, 83 quadrupole couplings lay typically 10% from the measured ones, but small ones can be far off, and in four salts with nearly degenerate d orbitals Fe's Mössbauer splittings were mostly 1.6 to 3 times too large."}, "notes": ["The gradients are for atoms at rest. Vzz is the tensor's principal value of largest size. A coupling is the size of eQVzz/h, for the isotope's tabulated quadrupole moment Q (Stone, IAEA, INDC(NDS)-0833, 2021). A site's number counts its element's sites in the structure's order.", "The gradients are those of the magnetic state, whose order, uneven filling of the orbitals or slight distortion can give a site a gradient or an asymmetry that the structure's symmetry forbids. Where it makes a site's atoms differ, the largest is given. An NQR line leaves out the hyperfine field of that order, which would split it.", "The remaining notes are on the crystal's structure and ground state.", "r²SCAN puts the magnetic metals Cr, Fe and Co too low in energy beside many of their compounds, so one that has been made can seem unstable, most of all where that element is among its competing phases.", "r²SCAN can give a metal moments that are too large, or that the real one lacks, and can choose the wrong order."], "caution": "Some of these results are doubtful; see the notes after them.", "structure": {"cell": {"a": 4.657, "b": 4.366, "c": 7.144, "beta": 108.83}, "sites": [["Fe", "2e", 0.2254, 0.25, 0.2962], ["Co", "2e", 0.613, 0.25, 0.0956], ["Pd", "2e", 0.0435, 0.25, 0.9049], ["Pd", "2e", 0.445, 0.25, 0.709], ["Pd", "2e", 0.8242, 0.25, 0.4894]], "relaxed_in": "r²SCAN", "starting_structure": "a calculated one from the Alexandria database"}, "values": {"sites": {"Fe": {"Vzz_1e21_V_per_m2": 0.66, "asymmetry": 0.09}, "Co": {"Vzz_1e21_V_per_m2": -0.88, "asymmetry": 0.65, "Vzz_axis": "along its bonds to Fe and Pd", "isotope": "59Co", "quadrupole_coupling_size_MHz": 8.91, "highest_NQR_line_MHz": 1.82}, "Pd1": {"Vzz_1e21_V_per_m2": -1.78, "asymmetry": 0.73, "isotope": "105Pd", "quadrupole_coupling_size_MHz": 28.5, "highest_NQR_line_MHz": 7.88}, "Pd2": {"Vzz_1e21_V_per_m2": -2.09, "asymmetry": 0.68, "isotope": "105Pd", "quadrupole_coupling_size_MHz": 33.4, "highest_NQR_line_MHz": 9.32}, "Pd3": {"Vzz_1e21_V_per_m2": -1.11, "asymmetry": 0.46, "isotope": "105Pd", "quadrupole_coupling_size_MHz": 17.8, "highest_NQR_line_MHz": 5.14}}}, "ground_state": {"method": "r²SCAN", "program": "our DFT code", "energy_above_hull_meV_per_atom": 62, "magnetic_order": "ferromagnetic"}, "notes_on_the_results": {"notes": ["By Löwdin's projections, Co's d orbitals hold 7.66 electrons, and dxy + dx²−y² − (dxz + dyz)/2 − dz² is −0.04, with z along the axis of Vzz. These counts move charge from anions to cations, so they compare only between sites with like neighbours, and to about 0.03 electron. A positive imbalance makes Vzz more positive, but uneven p orbitals, which aren't counted, often outweigh it.", "The gradient at Pd1, Pd2 and Pd3 is what is left of large parts that cancel. In our repeats of gradients over 0.3 × 10²¹ V/m² that passed our other checks, our DFT code's and VASP's sizes differed by over a quarter at 3 of 36 sites of Pd and 12 of 55 of Pt.", "At Fe, Pd1, Pd2 and Pd3, a coarser mesh of k-points may change the gradient by up to a quarter, or by 0.04 × 10²¹ V/m² where it is small."]}, "run_times": {"this_property": ["Our DFT code, r²SCAN single point with electric field gradients, 2 runs (10 atoms, spin-polarised): 1.9 min (1,350 k-points) and 7.3 min (2,808 k-points) on 16 vCPUs.", "Our DFT code, r²SCAN single point (10 atoms, 640 k-points, spin-polarised): 1.7 min on 16 vCPUs (AMD EPYC).", "Together these used 2.9 vCPU-hours."]}}